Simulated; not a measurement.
{"formula": "Li6NpO6", "space_group": "R-3m", "property": "electric field gradients and quadrupole couplings", "method": {"name": "r²SCAN+U (U = 1 eV on Np)", "program": "dft", "known_error": "In our tests on 74 crystals, none a known magnet or with a U, 83 quadrupole couplings lay typically 10% from the measured ones, but small ones can be far off, and in four salts with nearly degenerate d orbitals Fe's Mössbauer splittings were mostly 1.6 to 3 times too large."}, "notes": ["The gradients are for atoms at rest. Vzz is the tensor's principal value of largest size. A coupling is the size of eQVzz/h, for the isotope's tabulated quadrupole moment Q (Stone, IAEA, INDC(NDS)-0833, 2021).", "Spin–orbit coupling is left out, which can move the gradients at and beside Np. In our tests it moved some heavy elements' by next to nothing, and Bi's in Bi₂Se₃ by over half.", "The gradients are those of the magnetic state, whose order, uneven filling of the orbitals or slight distortion can give a site a gradient or an asymmetry that the structure's symmetry forbids. Where it makes a site's atoms differ, the largest is given. An NQR line leaves out the hyperfine field of that order, which would split it.", "The remaining notes are on the crystal's structure and ground state.", "The ground state's moments on neptunium are the spins alone, without the orbital moments that spin–orbit coupling brings. The real moments on neptunium, and their order, may be quite different, or they may vanish.", "With spin–orbit coupling a gap in r²SCAN+U is usually too narrow, so it needn't be nearer the real one than the gap without.", "r²SCAN+U can choose the wrong magnetic order, or give one to a crystal that really has none."], "caution": "The crystal's structure or ground state is in some doubt; see the notes after the results.", "values": {"sites": {"Li": {"Vzz_1e21_V_per_m2": 0.147, "asymmetry": 0.04, "Vzz_axis": "at right angles to c", "isotope": "7Li", "quadrupole_coupling_size_MHz": 0.142, "highest_NQR_line_MHz": 0.071}, "Np": {"Vzz_1e21_V_per_m2": null}, "O": {"Vzz_1e21_V_per_m2": 2.39, "asymmetry": 0.35, "isotope": "17O", "quadrupole_coupling_size_MHz": 1.48, "highest_NQR_line_MHz": 0.434}}}, "structure": {"cell": {"a": 8.319, "c": 7.353}, "sites": [["Li", "18f", 0.354, 0, 0], ["Np", "3a", 0, 0, 0], ["O", "18h", 0.1232, 0.8768, 0.1464]], "relaxed_in": "r²SCAN+U (U = 1 eV on Np)", "starting_structure": "a calculated one, made by putting other elements into a structure from the Materials Project or the Crystallography Open Database and relaxing it with the learned potential PET-OMat"}, "ground_state": {"method": "r²SCAN+U", "program": "dft", "energy_above_hull_meV_per_atom": 0, "magnetic_order": "antiferromagnetic", "kind_of_order_is_decided_in_this_method": false}, "notes_on_the_results": {"notes": ["In 10²¹ V/m², Vzz comes out as +45.0 (asymmetry 0.00) at Np. That isn't given as a value, since the f shell may be partly filled, and this calculation can't be relied on for which of its orbitals are filled.", "Among the atoms of Li, Vzz lies along 3 different directions.", "The remaining notes are on the crystal's structure and ground state.", "The magnetic order is undecided, since the lowest states are too close to rank with confidence.", "The gap depends on the order: in r²SCAN+U and on the same k-points, another state, with a net moment of 1.0 μB per formula unit, has a gap that is 0.10 eV narrower.", "The electrons with a U may settle in several states, and this is the lowest that a search found in this cell."]}, "run_times": {"this_property": ["r²SCAN+U single point with electric field gradients (26 atoms, 175 k-points, spin-polarised): 15 s on 16 vCPUs (Intel Xeon)."]}}